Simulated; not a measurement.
{"formula": "K2CaZnP2", "space_group": "Ibam", "property": "spin–orbit splittings at the band edges", "method": {"name": "r²SCAN with spin–orbit coupling", "program": "dft", "known_error": "In our tests on 11 semiconductors with no atom heavier than tellurium, r²SCAN's split-off energies were typically 5% under the measured ones (in Carrier and Wei, arXiv:cond-mat/0403409), while its gaps are usually too narrow, and its spin splittings have had only one test against measurement (Sakano et al., arXiv:1205.3005)."}, "notes": ["The bands, and so the gap, were made self-consistent with spin–orbit coupling, with no atom moved.", "The crystal has an inversion, which with time reversal keeps every level twofold, so no band's spins are split.", "Coordinates of k are in the reciprocal axes of the conventional cell.", "The remaining notes are on the crystal's structure and ground state.", "The gap in r²SCAN+rVV10 is typically 20 to 30% too narrow, by our tests."], "structure": {"cell": {"a": 6.55, "b": 14.538, "c": 6.587}, "sites": [["K", "8j", 0.2212, 0.319, 0], ["Ca", "4a", 0, 0, 0.25], ["Zn", "4b", 0.5, 0, 0.25], ["P", "8j", 0.2178, 0.5905, 0]], "relaxed_in": "r²SCAN+rVV10", "starting_structure": "a calculated one from the Alexandria database"}, "values": {"r²SCAN_gap_without_the_coupling_eV": 1.73, "r²SCAN_gap_with_the_coupling_eV": 1.73, "valence_top_at": "near k = (0.44, 0, 0)", "conduction_bottom_at": "Γ", "valence_spin_splitting_meV": 0, "valence_spin_splitting_coefficient_α_eV_Å": 0, "conduction_spin_splitting_meV": 0, "conduction_spin_splitting_coefficient_α_eV_Å": 0}, "ground_state": {"method": "r²SCAN+rVV10", "program": "dft", "energy_above_hull_meV_per_atom": 52, "magnetic_order": "none"}, "notes_on_the_results": {"notes": ["Without the coupling, neither edge is a threefold level that lies clear of the other bands, so no split-off energy is given."]}, "run_times": {"this_property": ["r²SCAN single point, 2 runs (12 atoms): 8 s (32 k-points) and 22 s (128 k-points) on 4 vCPUs (Intel Xeon).", "r²SCAN single point with band energies (12 atoms, 32 k-points, bands at 60 k-points): 7 s on 16 vCPUs (Intel Xeon).", "r²SCAN single point with band energies (12 atoms, 32 k-points, bands at 18 k-points): 10 s on 4 vCPUs (Intel Xeon).", "r²SCAN+SOC single point with band energies (12 atoms, 32 k-points, with a search for the band edges over many further k-points): 16 s on 16 vCPUs (Intel Xeon).", "Together these used 8.8 vCPU-minutes."]}}